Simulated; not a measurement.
{"material": "amorphous SiO₂/largely crystalline HfO₂ with an oxide layer of 50% Mo and 50% Yb", "family": "dipole layers between amorphous silica and largely crystalline hafnia", "design": {"dopant": "Yb", "codopant": "Mo", "share": 50}, "added_cations_1e14_per_cm2": {"Mo": 3.63, "Yb": 3.63}, "method": "Learned potentials made this structure. NEP89 quenched the two films, and PET-MAD relaxed them, and then, with every mass set to 25 u, melted the middle of the stack at 5000 K, held it at 3200 K for 4.5 ps, cooled it to 1400 K in 9 ps and then to 100 K, and relaxed it. r²SCAN in VASP at 420 eV (PAW, Γ point, dipole correction) then relaxed it for up to 12 steps, towards 0.12 eV/Å. Atoms tagged 0 stayed where the potentials put them, and those tagged 2 moved as one body. A threshold shift is the vacuum step of a blank, which is the same stack with a layer of HfO₂, less this stack's. The learned potential is poor for open 4f shells, so it melted Lu in place of Yb, and only the DFT relaxation tells the two apart. There Yb is trivalent, with its 4f electrons held in the core, so their levels are left out of the gap. Our DFT code has no PAW file of Eu, Gd or Yb with 4f in the core, so VASP calculated these cells. The undoped ones are our DFT code's.", "check_against_measurements": "This method missed its check: for six elements, differences between mean shifts were 0.32 V off, where 0.25 was allowed and predicting no change gives 0.44. That supports a large change's direction, and not its size. The other quantities are unchecked. No measured shift was compared for Mo. No measured shift was compared for Yb.", "limits": "There is no silicon channel, gate metal or fixed charge, and the layer was put at the interface by hand. The potentials have no explicit long-range electrostatics. PET-MAD's energies favour large dipoles more than r²SCAN's do, so it probably exaggerates differences between layers. The slab's free faces can set its gap. The melt's height is fixed by an assumed volume for each oxide, which the added thickness mostly repeats.", "note": "This is one small glass. Its step scatters from glass to glass by 0.6 to 1.2 V, depending on the layer, so only the mean of many is a prediction. A state's shares are of its weight inside VASP's PAW spheres, and another division would give other shares.", "zero_of_the_shifts": "The blank only adds HfO₂ to HfO₂, which should shift nothing, yet its vacuum step lies 0.26 ± 0.05 V from that of the stack with no layer, for an unknown cause. So the zero of these shifts is unsure by about that much, and those from the blank were mostly more negative than the measured ones. This layer's mean shift is negative from the blank and positive from the stack with no layer, so the calculation doesn't show which way it moves a threshold.", "threshold_shift_of_all_cells_V": {"mean": -0.118, "standard_error": 0.078, "cells": 128, "mean_from_the_stack_with_no_layer": 0.147}, "r2SCAN": {"vacuum_step_hafnia_less_silica_eV": -0.482, "slab_gap_eV": 2.695, "highest_filled_state_shares": {"O": 0.91, "Si": 0.0, "Hf": 0.06, "Mo": 0.0, "Yb": 0.03}, "lowest_empty_state_shares": {"O": 0.3, "Si": 0.0, "Hf": 0.0, "Mo": 0.69, "Yb": 0.01}, "threshold_shift_V": -0.525, "largest_force_left_eV_per_angstrom": 0.243, "dopants": {"Mo": {"effective_coordination_number": 4.0, "oxygen_bond_angstrom": 1.788, "share_of_its_oxygens_on_Si": 0.29, "share_of_its_oxygens_on_Hf": 0.18}, "Yb": {"effective_coordination_number": 5.34, "oxygen_bond_angstrom": 2.174, "share_of_its_oxygens_on_Si": 0.33, "share_of_its_oxygens_on_Hf": 0.39}}, "Si_O_Si_bridges": 43, "oxygens_on_one_Si": 10, "O_O_bonds": 0}, "structure_from_the_learned_potentials": {"cell_angstrom": [10.5, 10.5, 30.0], "elements": "O Si O Si O O O O O O Si O Si O O O O Si O Si O O O Si O O Si O O O O Si Si Si O O Si O Si O O O O O O O Si Si Si O Si O Si Si O Si O O O O Si O Si Si O O O O O O Si O O Hf O O Hf Hf Hf Hf O Hf O O Hf O Hf Hf Hf Hf O Hf O O O Hf O O Hf Hf O O O O O O O O O O O Hf Hf O O O O O Hf O Hf Hf O Hf Hf O O O Hf O O O O O O O Hf O O O O O O O O O Mo O Yb O Yb O Mo O O O O O O O O O Yb O O Mo O Yb Mo O", "tags": "01110011101001001010010001100110000011100011000111010000011110111111101121121222211212222111122112211222212212121121222121121112222112111112121111111111111111111111111111", "positions_angstrom": [[3.092, 1.121, 7.61], [2.448, 1.484, 15.578], [2.891, 5.467, 10.182], [6.259, 9.448, 11.036], [2.183, 6.984, 5.818], [3.866, 6.94, 7.859], [5.471, 3.739, 13.41], [3.974, 9.29, 13.186], [1.561, 1.969, 9.841], [9.058, 6.115, 8.528], [0.645, 9.268, 10.321], [5.565, 9.463, 7.451], [1.804, 0.98, 8.575], [7.126, 6.054, 11.762], [3.583, 2.873, 5.796], [0.832, 9.074, 6.457], [0.161, 2.186, 12.276], [8.568, 6.41, 7.017], [1.777, 9.932, 9.33], [7.041, 9.083, 8.013], [3.903, 4.361, 8.093], [5.608, 8.048, 11.477], [1.005, 6.893, 8.13], [4.42, 4.039, 6.578], [9.868, 6.897, 6.128], [4.46, 5.895, 12.207], [3.921, 0.12, 12.234], [9.535, 0.22, 5.449], [8.294, 2.97, 8.078], [3.175, 4.883, 17.346], [1.007, 8.21, 11.547], [8.001, 0.454, 5.982], [0.483, 0.132, 6.184], [3.167, 1.306, 6.005], [6.786, 10.088, 5.244], [8.024, 4.979, 6.395], [0.548, 6.664, 11.889], [3.124, 3.658, 12.311], [4.09, 2.903, 13.383], [7.524, 7.674, 7.259], [7.779, 2.079, 5.803], [0.487, 0.898, 7.63], [6.968, 9.109, 9.597], [3.338, 2.741, 14.879], [7.997, 10.326, 7.511], [5.934, 3.531, 6.785], [3.774, 6.914, 6.215], [5.651, 6.485, 11.289], [1.092, 1.358, 11.323], [10.006, 8.418, 9.515], [7.532, 3.424, 6.727], [1.803, 5.907, 12.554], [3.947, 5.738, 8.966], [5.308, 9.598, 5.854], [4.627, 8.132, 5.503], [0.841, 7.464, 6.606], [4.285, 0.281, 5.437], [5.362, 6.04, 9.741], [4.891, 10.381, 10.946], [7.592, 2.022, 13.893], [6.857, 3.46, 14.221], [4.343, 5.45, 5.751], [10.31, 6.85, 9.193], [3.065, 5.214, 11.797], [6.326, 3.234, 15.735], [9.658, 6.339, 12.699], [8.753, 4.226, 11.211], [0.231, 5.986, 10.454], [4.546, 1.414, 12.996], [1.712, 0.873, 5.372], [8.396, 5.337, 12.416], [2.402, 0.572, 11.894], [3.855, 3.224, 22.75], [6.666, 8.506, 19.566], [7.939, 10.179, 19.157], [9.056, 8.471, 24.704], [1.394, 8.631, 19.435], [10.353, 3.22, 24.332], [2.441, 8.472, 23.231], [5.105, 3.22, 24.334], [6.576, 10.22, 22.942], [6.685, 1.388, 19.336], [0.613, 9.289, 16.406], [9.105, 6.719, 22.746], [9.357, 10.324, 20.626], [9.055, 1.473, 24.704], [10.352, 6.719, 24.332], [10.354, 10.219, 24.333], [7.69, 1.47, 23.228], [1.696, 4.754, 18.898], [2.706, 8.447, 21.082], [4.23, 3.352, 20.686], [3.442, 8.806, 16.703], [9.105, 10.219, 22.747], [3.807, 8.473, 24.707], [6.899, 4.939, 19.361], [8.854, 0.593, 16.562], [3.806, 4.977, 24.708], [2.44, 4.973, 23.232], [4.031, 6.721, 20.613], [7.336, 10.002, 12.052], [0.997, 4.97, 24.754], [3.806, 1.473, 24.707], [9.056, 4.972, 24.705], [1.328, 6.722, 22.943], [0.324, 5.309, 17.333], [9.106, 3.22, 22.746], [6.249, 8.469, 24.752], [2.6, 1.727, 17.153], [6.578, 3.22, 22.943], [7.934, 4.614, 13.789], [5.104, 10.219, 24.333], [1.567, 1.433, 19.387], [7.976, 8.477, 21.124], [6.248, 1.47, 24.755], [5.505, 3.507, 18.976], [1.327, 3.22, 22.945], [1.327, 10.222, 22.944], [7.691, 4.97, 23.229], [7.994, 1.404, 21.11], [2.44, 1.472, 23.232], [9.43, 6.832, 20.668], [10.353, 7.38, 18.768], [7.69, 8.471, 23.229], [4.1, 10.209, 20.654], [2.744, 4.985, 20.93], [5.484, 10.063, 19.191], [3.855, 10.221, 22.748], [5.104, 6.719, 24.332], [6.576, 6.72, 22.942], [3.856, 6.723, 22.748], [8.063, 5.023, 21.051], [0.058, 8.541, 20.972], [0.998, 8.47, 24.756], [5.241, 8.357, 20.98], [2.719, 1.43, 21.1], [9.506, 3.267, 20.556], [2.96, 3.098, 19.166], [0.038, 5.156, 20.335], [0.998, 1.47, 24.756], [8.014, 6.86, 19.14], [6.248, 4.969, 24.754], [0.261, 10.319, 19.064], [0.436, 3.109, 18.972], [0.833, 1.499, 15.25], [9.075, 7.274, 16.159], [7.925, 3.182, 9.917], [4.551, 7.292, 15.089], [8.839, 0.867, 12.494], [9.621, 10.026, 14.068], [3.974, 6.797, 17.208], [2.611, 6.887, 19.0], [10.256, 0.029, 15.625], [5.234, 1.54, 20.744], [5.423, 6.832, 18.808], [5.798, 9.788, 15.383], [2.749, 10.175, 19.18], [0.004, 0.078, 11.027], [8.149, 1.593, 10.506], [0.046, 1.524, 20.868], [7.997, 3.134, 19.252], [5.336, 5.124, 20.833], [4.364, 3.05, 17.198], [6.281, 3.461, 10.036], [3.025, 0.129, 15.006], [4.231, 9.048, 15.08], [5.869, 1.44, 17.507], [6.921, 1.069, 15.806], [9.323, 6.285, 17.5], [7.936, 5.118, 17.485]]}, "structure_after_r2SCAN": {"cell_angstrom": [10.5, 10.5, 30.0], "elements": "O Si O Si O O O O O O Si O Si O O O O Si O Si O O O Si O O Si O O O O Si Si Si O O Si O Si O O O O O O O Si Si Si O Si O Si Si O Si O O O O Si O Si Si O O O O O O Si O O Hf O O Hf Hf Hf Hf O Hf O O Hf O Hf Hf Hf Hf O Hf O O O Hf O O Hf Hf O O O O O O O O O O O Hf Hf O O O O O Hf O Hf Hf O Hf Hf O O O Hf O O O O O O O Hf O O O O O O O O O Mo O Yb O Yb O Mo O O O O O O O O O Yb O O Mo O Yb Mo O", "tags": "01110011101001001010010001100110000011100011000111010000011110111111101121121222211212222111122112211222212212121121222121121112222112111112121111111111111111111111111111", "positions_angstrom": [[3.092, 1.121, 7.61], [3.079, 2.02, 15.868], [2.916, 5.495, 10.198], [6.414, 9.499, 11.078], [2.183, 6.984, 5.818], [3.866, 6.94, 7.859], [5.806, 3.876, 13.269], [4.211, 9.566, 13.443], [1.62, 1.963, 9.848], [9.058, 6.115, 8.528], [0.724, 9.279, 10.314], [5.565, 9.463, 7.451], [1.804, 0.98, 8.575], [7.189, 6.147, 11.701], [3.583, 2.873, 5.796], [0.832, 9.074, 6.457], [0.324, 2.216, 12.304], [8.568, 6.41, 7.017], [1.814, 9.932, 9.286], [7.041, 9.083, 8.013], [3.903, 4.361, 8.093], [5.654, 8.133, 11.465], [1.005, 6.893, 8.13], [4.42, 4.039, 6.578], [9.868, 6.897, 6.128], [4.506, 6.027, 12.214], [4.115, 0.268, 12.328], [9.535, 0.22, 5.449], [8.294, 2.97, 8.078], [4.296, 5.443, 17.599], [1.184, 8.23, 11.494], [8.001, 0.454, 5.982], [0.483, 0.132, 6.184], [3.167, 1.306, 6.005], [6.786, 10.088, 5.244], [8.024, 4.979, 6.395], [0.654, 6.723, 11.857], [3.326, 3.756, 12.324], [4.382, 3.114, 13.377], [7.524, 7.674, 7.259], [7.779, 2.079, 5.803], [0.487, 0.898, 7.63], [7.027, 9.138, 9.598], [3.807, 3.155, 14.918], [7.997, 10.326, 7.511], [5.934, 3.531, 6.785], [3.774, 6.914, 6.215], [5.699, 6.57, 11.267], [1.247, 1.369, 11.36], [10.039, 8.431, 9.556], [7.532, 3.424, 6.727], [1.849, 5.92, 12.562], [3.947, 5.738, 8.966], [5.308, 9.598, 5.854], [4.627, 8.132, 5.503], [0.841, 7.464, 6.606], [4.285, 0.281, 5.437], [5.367, 6.069, 9.739], [5.098, 10.502, 11.058], [7.892, 2.18, 13.883], [7.15, 3.622, 14.134], [4.343, 5.45, 5.751], [10.316, 6.86, 9.198], [3.139, 5.285, 11.812], [6.716, 3.513, 15.685], [9.719, 6.554, 12.606], [8.857, 4.354, 11.156], [0.305, 6.011, 10.44], [4.707, 1.599, 13.019], [1.712, 0.873, 5.372], [8.506, 5.502, 12.326], [2.581, 0.608, 11.907], [5.195, 3.81, 22.956], [7.916, 9.056, 19.824], [9.19, 10.731, 19.416], [10.395, 9.056, 24.91], [2.67, 9.201, 19.61], [11.692, 3.805, 24.538], [3.781, 9.058, 23.437], [6.444, 3.806, 24.54], [7.916, 10.806, 23.148], [7.96, 1.909, 19.516], [1.18, 9.902, 16.591], [10.444, 7.305, 22.952], [10.644, 10.876, 20.848], [10.395, 2.058, 24.91], [11.692, 7.305, 24.538], [11.693, 10.805, 24.539], [9.029, 2.056, 23.434], [2.879, 5.308, 19.18], [4.01, 9.049, 21.274], [5.492, 3.95, 20.878], [3.978, 9.128, 16.975], [10.444, 10.805, 22.953], [5.146, 9.059, 24.913], [8.116, 5.505, 19.578], [9.459, 1.156, 16.796], [5.146, 5.562, 24.914], [3.78, 5.559, 23.438], [5.308, 7.305, 20.847], [7.565, 9.971, 12.066], [2.336, 5.556, 24.96], [5.146, 2.059, 24.913], [10.396, 5.557, 24.911], [2.667, 7.308, 23.149], [1.532, 5.814, 17.603], [10.446, 3.806, 22.952], [7.589, 9.055, 24.958], [3.511, 2.314, 17.383], [7.917, 3.805, 23.149], [8.19, 4.801, 13.739], [6.443, 10.805, 24.539], [2.777, 1.997, 19.635], [9.283, 9.049, 21.341], [7.588, 2.056, 24.961], [6.617, 4.257, 19.108], [2.667, 3.806, 23.151], [2.667, 10.808, 23.15], [9.03, 5.556, 23.435], [9.295, 1.992, 21.312], [3.779, 2.057, 23.438], [10.696, 7.417, 20.87], [11.568, 7.975, 18.943], [9.029, 9.056, 23.435], [5.363, 10.8, 20.861], [4.035, 5.554, 21.168], [6.74, 10.598, 19.396], [5.195, 10.807, 22.954], [6.443, 7.305, 24.538], [7.916, 7.305, 23.148], [5.196, 7.309, 22.954], [9.338, 5.583, 21.262], [1.357, 9.097, 21.152], [2.338, 9.056, 24.962], [6.532, 8.937, 21.228], [4.014, 1.994, 21.323], [10.702, 3.811, 20.781], [4.139, 3.647, 19.416], [1.289, 5.744, 20.565], [2.338, 2.055, 24.962], [9.237, 7.41, 19.366], [7.588, 5.555, 24.96], [1.508, 10.879, 19.275], [1.619, 3.671, 19.248], [1.447, 2.134, 15.645], [10.333, 7.656, 16.264], [8.02, 3.227, 9.942], [5.317, 7.825, 15.306], [9.04, 0.873, 12.566], [10.106, 10.552, 14.301], [5.074, 7.331, 17.469], [3.816, 7.415, 19.288], [10.849, 0.638, 15.809], [6.521, 2.148, 20.881], [6.611, 7.454, 19.041], [6.19, 10.394, 15.56], [4.004, 10.774, 19.394], [0.147, 0.084, 11.086], [8.307, 1.676, 10.607], [1.306, 2.081, 21.107], [9.154, 3.691, 19.479], [6.613, 5.715, 21.087], [5.347, 3.572, 17.479], [6.375, 3.487, 10.122], [3.486, 0.568, 15.341], [4.676, 9.505, 15.311], [6.926, 2.072, 17.813], [7.535, 1.462, 15.973], [10.554, 6.819, 17.71], [9.139, 5.666, 17.727]]}, "run_times": ["melt and quench of 2 cells with the learned potential PET-MAD, 64 runs (170 atoms): 2,215 to 4,688 s each on 4 vCPUs (AMD EPYC, Intel Xeon).", "r²SCAN relaxation in VASP, 128 runs (170 atoms): 1,305 to 7,396 s each on 16 vCPUs (AMD EPYC, Intel Xeon).", "HSE06 single point in VASP, 4 runs (170 atoms): 1,923 to 3,424 s each on 16 vCPUs (AMD EPYC, Intel Xeon)."]}